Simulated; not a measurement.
{"formula": "Ag9GaAl2", "space_group": "P4/mmm", "property": "electric field gradients and quadrupole couplings", "method": {"name": "r²SCAN", "program": "dft", "known_error": "In our tests on 74 crystals, 83 quadrupole couplings of various elements lay typically 10% from the measured ones, and within 25% four times in five, though small ones can be far off."}, "notes": ["The gradients are for atoms at rest. Vzz is the tensor's principal value of largest size. A coupling is the size of eQVzz/h, for the isotope's tabulated quadrupole moment Q (Stone, IAEA, INDC(NDS)-0833, 2021). A site's number counts its element's sites in the structure's order."], "caution": "Some of these results are doubtful; see the notes after them.", "structure": {"cell": {"a": 4.079, "c": 12.069}, "sites": [["Ag", "1a", 0, 0, 0], ["Ag", "2e", 0, 0.5, 0.5], ["Ag", "2g", 0, 0, 0.3338], ["Ag", "4i", 0, 0.5, 0.1685], ["Ga", "1c", 0.5, 0.5, 0], ["Al", "2h", 0.5, 0.5, 0.3343]], "relaxed_in": "r²SCAN", "starting_structure": "a calculated one from the Alexandria database"}, "values": {"sites": {"Ag1": {"Vzz_1e21_V_per_m2": -3.14, "asymmetry": 0.0}, "Ag2": {"Vzz_1e21_V_per_m2": -3.45, "asymmetry": 0.15}, "Ag3": {"Vzz_1e21_V_per_m2": -2.78, "asymmetry": 0.0}, "Ag4": {"Vzz_1e21_V_per_m2": -3.76, "asymmetry": 0.02}, "Ga": {"Vzz_1e21_V_per_m2": 0.65, "asymmetry": 0.0, "isotope": "69Ga", "quadrupole_coupling_size_MHz": 2.71, "highest_NQR_line_MHz": 1.35}, "Al": {"Vzz_1e21_V_per_m2": 0.09, "asymmetry": 0.0, "Vzz_axis": "along c", "isotope": "27Al", "quadrupole_coupling_size_MHz": 0.327, "highest_NQR_line_MHz": 0.098}}}, "ground_state": {"method": "r²SCAN", "program": "dft", "energy_above_hull_meV_per_atom": 49, "magnetic_order": "none"}, "notes_on_the_results": {"notes": ["At Al, a coarser mesh of k-points changes the gradient by 16%.", "By Löwdin's projections, Al's p orbital along the axis of Vzz holds 0.88 electrons, and the two across it 0.90 each on average. These counts move charge from anions to cations, so they compare only between sites with like neighbours, and to about 0.03 electron. In our tests an imbalance of under 0.2 electron followed the gradient poorly.", "At Ag1, Ag2, Ag3, Ag4 and Ga, a coarser mesh of k-points may change the gradient by up to a quarter, or by 0.04 × 10²¹ V/m² where it is small."]}, "run_times": {"this_property": ["r²SCAN single point with electric field gradients (12 atoms, 968 k-points): 12 s on 16 vCPUs (AMD EPYC).", "r²SCAN single point with electric field gradients (12 atoms, 432 k-points): 20 s on 4 vCPUs (AMD EPYC).", "r²SCAN single point (12 atoms, 432 k-points): 30 s on 4 vCPUs (AMD EPYC).", "Together these used 6.5 vCPU-minutes."]}}